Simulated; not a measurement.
{"material": "amorphous Zn₀.₈La₀.₂O₁.₁ on monolayer MoSe₂", "family": "amorphous insulators on monolayer channels", "design": {"channel": "MoSe2", "host": "Zn", "guest": "La", "share": 0.2, "nitrogen": 0}, "what": "one periodic stack of amorphous Zn₀.₈La₀.₂O₁.₁ and monolayer MoSe₂, with two interfaces", "formula": "La14Mo12Zn56H8O81Se24", "method": "A stack is periodic, with one perfect trigonal prismatic sheet of 12 formula units between the two faces of a film of the insulator. The film was melted and quenched alone by the learned potential PET-MAD, with every mass set to 25 u, and four hydrogens on each face, which extra anions balance (two H₂O in an oxide). Restraints kept it within 21 Å, the anions apart, and each hydrogen on an anion near its face. That potential, with D3's dispersion, laid the sheet on the film and set the stack's height. Then r²SCAN+rVV10 relaxed its atoms for up to about eight steps at Γ, and r²SCAN at one other k-point lined up the sheet and the film's middle by the potentials at their atoms. The insulator's edges are medians over 6 cells of the glass alone, which PET-MAD quenched and r²SCAN relaxed. They are from PBE0 with 1/ε∞ of exact exchange, in one snapshot of PET-MAD's zero-point and 300 K vibrations. The sheet is cut from the 2H crystal, as r²SCAN+rVV10 relaxes that. Its edges are the free sheet's in HSE06, each moved as spin–orbit coupling moves r²SCAN's. The code is our DFT code, but for the crystal, the spin–orbit shifts and the glass's ε∞, which are VASP's.", "check_against_measurements": {"summary": "This method failed its check, against 20 barriers for holes by photoemission on MoS₂ and WS₂ of one or more layers. A change of insulator was 1.31 eV off (root mean square), where 0.5 was allowed and predicting no change gives 1.28. The values were 1.0 eV off, and the worst, one each of TiO₂ and ZnO, 2.5 eV. Three changes of channel on silica were 0.95 eV off, against 0.57. Six conduction edges by internal photoemission were from 0.4 eV too low to 1.4 eV too high. These figures are from before hydrogen was tethered to the anions in the melt. The channel's gap, which the barrier for electrons subtracts, is unchecked, as are the density, the permittivity and the bonds.", "properties": {}}, "caveats": ["The barriers rest on the dipoles of the film's faces, which the potential and the assumed amount of hydrogen set, and the standard errors leave that out. The potential feels no long-range field, and nothing keeps a film unpolarised. So a stack's barriers are for the film's middle, between faces whose own can differ by 2 eV. An insulator that is grown on a sheet may meet it quite differently, and its screening of the sheet's gap isn't included.", "A stack has a gap if r²SCAN gives it over 0.3 eV at its one k-point. The others are averaged in, and the mean is unsound if they are the majority.", "By our own rule, a cell is partly crystallised if its cations' strongest Bragg peak is over half a perfect crystal's. Glassy ones have 0.15 to 0.4 of it, and some lie between.", "The hybrid's gaps of these glasses can miss those of real films by about 2 eV either way. Silica's is 9.9 eV against a measured 8.9 (Afanas'ev and Stesmans, 2000).", "The quick quench leaves defects in some films, such as molecules of water, or silicon with under four anions."], "this_stack": {"electron_barrier_ev": 0.841, "hole_barrier_ev": 0.997, "r2scan_gap_at_one_k_point_ev": 1.466}, "mean_of_all_stacks": {"electron_barrier_ev": 1.01, "hole_barrier_ev": 0.829, "percent_with_a_gap": 100.0}, "partly_crystallised": false, "strongest_bragg_peak_of_the_cations": 0.17, "closest_pair_across_without_hydrogen": {"atoms": "Se–O", "angstrom": 2.75}, "hydrogens_on_no_anion": 0, "oxygens_with_two_or_more_hydrogens": 0, "quench_ps": 16.2, "structure_from_learned_potential": {"lattice_angstrom": [[11.46, 0.0, 0.0], [-5.73, 9.924, 0.0], [0.0, 0.0, 27.258]], "sites_fractional": [["Mo", 0.1627, 0.661, 0.0672], ["Se", 0.83, 0.3288, 0.0055], ["Se", 0.8306, 0.3328, 0.1249], ["Mo", 0.3306, 0.994, 0.0683], ["Se", 0.9975, 0.6628, 0.0058], ["Se", 0.9957, 0.6619, 0.1275], ["Mo", 0.1642, 0.1622, 0.0673], ["Se", 0.8296, 0.8276, 0.0059], ["Se", 0.8291, 0.829, 0.1271], ["Mo", 0.3294, 0.494, 0.067], ["Se", 0.9979, 0.1617, 0.0058], ["Se", 0.9958, 0.1615, 0.1271], ["Mo", 0.494, 0.8251, 0.0669], ["Se", 0.164, 0.4956, 0.0058], ["Se", 0.1622, 0.4938, 0.1275], ["Mo", 0.4973, 0.33, 0.0677], ["Se", 0.1654, 0.9952, 0.0078], ["Se", 0.1622, 0.9943, 0.1281], ["Mo", 0.6619, 0.6608, 0.0668], ["Se", 0.3301, 0.3274, 0.0065], ["Se", 0.33, 0.3286, 0.1285], ["Mo", 0.8297, 0.9947, 0.0662], ["Se", 0.495, 0.6601, 0.006], ["Se", 0.4953, 0.6596, 0.1278], ["Mo", 0.6634, 0.1619, 0.0664], ["Se", 0.3287, 0.8279, 0.0068], ["Se", 0.329, 0.8261, 0.1286], ["Mo", 0.8294, 0.4977, 0.0659], ["Se", 0.4962, 0.1625, 0.0077], ["Se", 0.4989, 0.1629, 0.1283], ["Mo", 0.9963, 0.8279, 0.0669], ["Se", 0.6613, 0.4948, 0.0057], ["Se", 0.6646, 0.4972, 0.1279], ["Mo", 0.9974, 0.3291, 0.066], ["Se", 0.6614, 0.9931, 0.0057], ["Se", 0.6613, 0.9927, 0.1259], ["Zn", 0.6182, 0.2434, 0.3959], ["O", 0.6251, 0.9083, 0.6494], ["O", 0.0434, 0.344, 0.4307], ["O", 0.894, 0.6648, 0.3453], ["O", 0.1077, 0.4383, 0.5325], ["Zn", 0.126, 0.1508, 0.2921], ["O", 0.131, 0.5887, 0.3494], ["O", 0.1747, 0.0335, 0.7216], ["Zn", 0.0282, 0.8497, 0.3662], ["O", 0.4741, 0.5217, 0.4963], ["O", 0.7941, 0.1723, 0.2166], ["O", 0.5219, 0.9253, 0.7406], ["Zn", 0.705, 0.4422, 0.5501], ["Zn", 0.7264, 0.8088, 0.6561], ["O", 0.7985, 0.387, 0.401], ["O", 0.5006, 0.1297, 0.803], ["Zn", 0.2468, 0.1501, 0.665], ["O", 0.348, 0.0037, 0.9132], ["Zn", 0.012, 0.8092, 0.8231], ["O", 0.8826, 0.7297, 0.2359], ["La", 0.7013, 0.643, 0.7726], ["Zn", 0.7127, 0.9932, 0.5869], ["O", 0.0289, 0.8958, 0.4364], ["O", 0.3604, 0.8947, 0.6591], ["Zn", 0.3848, 0.984, 0.8475], ["O", 0.0462, 0.2798, 0.2847], ["O", 0.9569, 0.5053, 0.5996], ["Zn", 0.9418, 0.6678, 0.5951], ["O", 0.705, 0.933, 0.8084], ["O", 0.9984, 0.9726, 0.3191], ["O", 0.7488, 0.5627, 0.4902], ["Zn", 0.1181, 0.4985, 0.7039], ["O", 0.5056, 0.2552, 0.3422], ["O", 0.6138, 0.5137, 0.2808], ["Zn", 0.6643, 0.0055, 0.405], ["La", 0.8636, 0.9739, 0.8769], ["O", 0.2696, 0.2713, 0.4164], ["O", 0.2547, 0.1577, 0.5161], ["Zn", 0.8624, 0.2628, 0.2809], ["O", 0.2451, 0.0456, 0.6089], ["O", 0.4891, 0.0716, 0.5555], ["Zn", 0.8502, 0.4724, 0.4633], ["O", 0.5364, 0.8133, 0.4262], ["O", 0.1227, 0.7134, 0.2551], ["O", 0.2307, 0.5329, 0.6434], ["Zn", 0.0408, 0.6741, 0.7098], ["O", 0.0071, 0.7989, 0.5411], ["O", 0.0017, 0.1334, 0.4989], ["Zn", 0.1506, 0.5674, 0.5871], ["Zn", 0.4894, 0.0587, 0.6251], ["Zn", 0.9396, 0.5186, 0.3616], ["O", 0.7068, 0.0894, 0.474], ["La", 0.0372, 0.0205, 0.5646], ["O", 0.8192, 0.8908, 0.5954], ["O", 0.0878, 0.1776, 0.635], ["O", 0.5628, 0.8507, 0.5463], ["Zn", 0.4953, 0.2939, 0.8016], ["La", 0.1556, 0.6261, 0.8204], ["O", 0.9047, 0.3594, 0.8032], ["Zn", 0.1114, 0.5132, 0.4665], ["O", 0.1975, 0.9639, 0.8192], ["O", 0.337, 0.2932, 0.7911], ["La", 0.3427, 0.0469, 0.2996], ["La", 0.2841, 0.0731, 0.4429], ["O", 0.6848, 0.7705, 0.3253], ["O", 0.3536, 0.5824, 0.2956], ["Zn", 0.4313, 0.4709, 0.2821], ["Zn", 0.5867, 0.0281, 0.3131], ["Zn", 0.6546, 0.048, 0.6937], ["O", 0.2948, 0.3065, 0.3119], ["Zn", 0.1639, 0.9534, 0.8989], ["O", 0.5366, 0.0495, 0.3793], ["Zn", 0.9218, 0.6126, 0.274], ["O", 0.7026, 0.466, 0.7294], ["O", 0.8301, 0.8423, 0.716], ["Zn", 0.4124, 0.8804, 0.5339], ["Zn", 0.5154, 0.4577, 0.6328], ["O", 0.6263, 0.8048, 0.2308], ["La", 0.2297, 0.3429, 0.4924], ["La", 0.714, 0.1442, 0.8006], ["La", 0.1817, 0.4088, 0.3638], ["La", 0.7514, 0.3882, 0.656], ["O", 0.8359, 0.131, 0.7203], ["Zn", 0.9297, 0.1692, 0.6592], ["O", 0.3673, 0.8191, 0.8253], ["O", 0.216, 0.6928, 0.7334], ["Zn", 0.4838, 0.625, 0.4355], ["La", 0.424, 0.7243, 0.6804], ["Zn", 0.0092, 0.8965, 0.698], ["Zn", 0.7134, 0.7079, 0.2544], ["O", 0.5357, 0.3418, 0.5851], ["Zn", 0.9294, 0.9877, 0.4489], ["Zn", 0.5677, 0.4393, 0.4611], ["O", 0.1601, 0.3701, 0.7297], ["Zn", 0.8273, 0.9562, 0.3375], ["O", 0.1882, 0.0524, 0.249], ["Zn", 0.8457, 0.4633, 0.7674], ["O", 0.1989, 0.4632, 0.8237], ["La", 0.65, 0.6842, 0.5521], ["Zn", 0.4173, 0.3422, 0.3708], ["Zn", 0.8978, 0.7465, 0.4784], ["O", 0.4137, 0.8532, 0.3056], ["O", 0.9433, 0.4747, 0.7026], ["O", 0.0453, 0.0099, 0.9115], ["O", 0.3694, 0.3363, 0.6702], ["O", 0.5589, 0.6408, 0.6376], ["O", 0.7839, 0.3455, 0.5193], ["Zn", 0.9207, 0.3392, 0.5612], ["Zn", 0.6174, 0.1783, 0.5033], ["O", 0.2287, 0.9292, 0.367], ["Zn", 0.5229, 0.7596, 0.2937], ["O", 0.2368, 0.7559, 0.5659], ["O", 0.8411, 0.4197, 0.2905], ["O", 0.4835, 0.6372, 0.7625], ["Zn", 0.8539, 0.9919, 0.759], ["O", 0.0383, 0.7786, 0.655], ["O", 0.5259, 0.2502, 0.4581], ["Zn", 0.5142, 0.8053, 0.7942], ["Zn", 0.2119, 0.8628, 0.6171], ["O", 0.7486, 0.5729, 0.6041], ["O", 0.9687, 0.6652, 0.7758], ["O", 0.6549, 0.4494, 0.8279], ["Zn", 0.7277, 0.9885, 0.2312], ["O", 0.8477, 0.0457, 0.4], ["Zn", 0.3867, 0.1757, 0.5635], ["Zn", 0.1389, 0.7654, 0.5071], ["Zn", 0.8941, 0.1957, 0.4577], ["O", 0.8269, 0.1838, 0.6042], ["La", 0.323, 0.7865, 0.3993], ["O", 0.8398, 0.789, 0.8313], ["O", 0.7835, 0.8353, 0.4886], ["O", 0.5534, 0.5211, 0.396], ["O", 0.7649, 0.0671, 0.3006], ["Zn", 0.6471, 0.3609, 0.2935], ["O", 0.0369, 0.6269, 0.4581], ["O", 0.7723, 0.1303, 0.8825], ["O", 0.2883, 0.5674, 0.4303], ["Zn", 0.2191, 0.3621, 0.6612], ["O", 0.5744, 0.1623, 0.2646], ["Zn", 0.7044, 0.6221, 0.3518], ["Zn", 0.1764, 0.1179, 0.7897], ["O", 0.0802, 0.747, 0.8837], ["O", 0.0033, 0.1144, 0.8025], ["Zn", 0.0467, 0.3048, 0.7915], ["Zn", 0.3253, 0.4525, 0.7768], ["Zn", 0.2434, 0.6716, 0.2906], ["O", 0.313, 0.8881, 0.4736], ["Zn", 0.0233, 0.8958, 0.2519], ["La", 0.3396, 0.9537, 0.741], ["O", 0.587, 0.1684, 0.6786], ["Zn", 0.6547, 0.8978, 0.4842], ["H", 0.099, 0.3366, 0.2578], ["H", 0.625, 0.1643, 0.2356], ["H", 0.8319, 0.2124, 0.1853], ["H", 0.1303, 0.7177, 0.2198], ["H", 0.6587, 0.4537, 0.8631], ["H", 0.0121, 0.6987, 0.9082], ["H", 0.8075, 0.2096, 0.9028], ["H", 0.4006, 0.0909, 0.9283]]}, "structure_after_r2scan": {"lattice_angstrom": [[11.46, 0.0, 0.0], [-5.73, 9.924, 0.0], [0.0, 0.0, 27.258]], "sites_fractional": [["Mo", 0.1624, 0.6707, 0.067], ["Se", 0.8287, 0.338, 0.0055], ["Se", 0.8297, 0.3412, 0.1268], ["Mo", 0.3298, 0.0034, 0.0687], ["Se", 0.9962, 0.6719, 0.006], ["Se", 0.9959, 0.6717, 0.1278], ["Mo", 0.1637, 0.1699, 0.067], ["Se", 0.8291, 0.8371, 0.0055], ["Se", 0.8294, 0.8388, 0.1279], ["Mo", 0.3287, 0.503, 0.0667], ["Se", 0.9972, 0.1706, 0.0055], ["Se", 0.9967, 0.1702, 0.1268], ["Mo", 0.4934, 0.8344, 0.0668], ["Se", 0.1626, 0.5045, 0.0056], ["Se", 0.1619, 0.5033, 0.1278], ["Mo", 0.4963, 0.3384, 0.0681], ["Se", 0.1657, 0.0042, 0.007], ["Se", 0.1618, 0.0033, 0.1287], ["Mo", 0.6618, 0.6713, 0.0672], ["Se", 0.3301, 0.3362, 0.006], ["Se", 0.3287, 0.3374, 0.1285], ["Mo", 0.8287, 0.0035, 0.0662], ["Se", 0.4951, 0.6696, 0.0056], ["Se", 0.494, 0.6686, 0.1281], ["Mo", 0.6632, 0.1714, 0.0671], ["Se", 0.3282, 0.838, 0.0061], ["Se", 0.3285, 0.8349, 0.1289], ["Mo", 0.8289, 0.5058, 0.0666], ["Se", 0.4957, 0.1713, 0.0077], ["Se", 0.4977, 0.1717, 0.1291], ["Mo", 0.9964, 0.8388, 0.0669], ["Se", 0.661, 0.5042, 0.0062], ["Se", 0.6636, 0.5062, 0.1286], ["Mo", 0.9956, 0.3378, 0.0664], ["Se", 0.6604, 0.0029, 0.0057], ["Se", 0.6596, 0.0007, 0.1265], ["Zn", 0.6145, 0.2396, 0.3948], ["O", 0.6266, 0.9033, 0.6501], ["O", 0.0388, 0.3398, 0.4322], ["O", 0.8917, 0.6639, 0.3445], ["O", 0.1046, 0.433, 0.5328], ["Zn", 0.1271, 0.1517, 0.2913], ["O", 0.1299, 0.5877, 0.349], ["O", 0.1769, 0.0306, 0.7208], ["Zn", 0.0282, 0.8481, 0.3659], ["O", 0.4694, 0.5152, 0.4963], ["O", 0.8055, 0.1721, 0.2142], ["O", 0.5218, 0.9171, 0.7407], ["Zn", 0.7066, 0.4354, 0.5509], ["Zn", 0.7272, 0.8043, 0.6567], ["O", 0.7948, 0.3852, 0.3991], ["O", 0.5059, 0.133, 0.7985], ["Zn", 0.2465, 0.1451, 0.6635], ["O", 0.3587, 0.0366, 0.9111], ["Zn", 0.0169, 0.809, 0.8215], ["O", 0.8823, 0.7291, 0.2345], ["La", 0.7055, 0.6437, 0.7767], ["Zn", 0.7102, 0.9866, 0.5873], ["O", 0.025, 0.8888, 0.4361], ["O", 0.3621, 0.888, 0.6574], ["Zn", 0.3892, 0.9954, 0.8461], ["O", 0.0447, 0.2787, 0.2843], ["O", 0.951, 0.4966, 0.6005], ["Zn", 0.9375, 0.6607, 0.5957], ["O", 0.7126, 0.9394, 0.8093], ["O", 0.9988, 0.9721, 0.3182], ["O", 0.7443, 0.5534, 0.4911], ["Zn", 0.1158, 0.4964, 0.7045], ["O", 0.5019, 0.2508, 0.3401], ["O", 0.6118, 0.5115, 0.2803], ["Zn", 0.6633, 0.0011, 0.4045], ["La", 0.8815, 0.9874, 0.875], ["O", 0.265, 0.2656, 0.4162], ["O", 0.2522, 0.1534, 0.5161], ["Zn", 0.8613, 0.2625, 0.2799], ["O", 0.2413, 0.0371, 0.608], ["O", 0.4849, 0.0631, 0.5542], ["Zn", 0.8453, 0.4635, 0.4628], ["O", 0.5346, 0.8086, 0.4252], ["O", 0.1213, 0.7128, 0.2552], ["O", 0.2289, 0.5294, 0.6445], ["Zn", 0.0411, 0.6745, 0.7109], ["O", 1.0, 0.7906, 0.5411], ["O", 0.9966, 0.1254, 0.4997], ["Zn", 0.1466, 0.561, 0.5883], ["Zn", 0.4913, 0.0519, 0.6235], ["Zn", 0.9392, 0.5198, 0.362], ["O", 0.7022, 0.0819, 0.4733], ["La", 0.0357, 0.0142, 0.5654], ["O", 0.8171, 0.8849, 0.595], ["O", 0.0859, 0.1725, 0.6362], ["O", 0.5594, 0.8444, 0.5465], ["Zn", 0.5253, 0.313, 0.7846], ["La", 0.1674, 0.6308, 0.8214], ["O", 0.9111, 0.3569, 0.8052], ["Zn", 0.1097, 0.5117, 0.4677], ["O", 0.1996, 0.9678, 0.8194], ["O", 0.3523, 0.2969, 0.7874], ["La", 0.3418, 0.0416, 0.2978], ["La", 0.2798, 0.068, 0.4429], ["O", 0.6837, 0.7683, 0.3239], ["O", 0.3527, 0.5823, 0.2949], ["Zn", 0.4303, 0.4699, 0.2839], ["Zn", 0.588, 0.0261, 0.3125], ["Zn", 0.6553, 0.0424, 0.6949], ["O", 0.2914, 0.3082, 0.3131], ["Zn", 0.1664, 0.958, 0.8958], ["O", 0.5375, 0.0468, 0.3781], ["Zn", 0.9198, 0.6113, 0.2735], ["O", 0.684, 0.433, 0.7383], ["O", 0.832, 0.841, 0.7169], ["Zn", 0.407, 0.8711, 0.5334], ["Zn", 0.518, 0.4525, 0.6316], ["O", 0.6284, 0.8055, 0.2293], ["La", 0.2257, 0.3374, 0.4925], ["La", 0.7176, 0.1472, 0.8028], ["La", 0.1746, 0.4047, 0.3651], ["La", 0.7492, 0.378, 0.6581], ["O", 0.8374, 0.1319, 0.7213], ["Zn", 0.928, 0.1657, 0.6596], ["O", 0.3735, 0.8267, 0.8279], ["O", 0.2154, 0.6937, 0.7346], ["Zn", 0.4809, 0.6206, 0.4361], ["La", 0.4249, 0.7192, 0.6822], ["Zn", 0.01, 0.8959, 0.6974], ["Zn", 0.7139, 0.7073, 0.2547], ["O", 0.5365, 0.3315, 0.5853], ["Zn", 0.9248, 0.9799, 0.45], ["Zn", 0.5641, 0.434, 0.4613], ["O", 0.1669, 0.3755, 0.7314], ["Zn", 0.8273, 0.9531, 0.3378], ["O", 0.187, 0.0516, 0.2481], ["Zn", 0.8503, 0.4603, 0.7704], ["O", 0.207, 0.4648, 0.826], ["La", 0.6466, 0.6779, 0.5525], ["Zn", 0.4137, 0.3359, 0.3709], ["Zn", 0.8928, 0.7376, 0.4778], ["O", 0.4133, 0.8528, 0.3042], ["O", 0.9413, 0.4747, 0.7044], ["O", 0.0458, 0.0044, 0.9198], ["O", 0.3695, 0.3312, 0.6684], ["O", 0.5578, 0.6357, 0.6379], ["O", 0.782, 0.3368, 0.5184], ["Zn", 0.9181, 0.3326, 0.5614], ["Zn", 0.6133, 0.1717, 0.5026], ["O", 0.2284, 0.928, 0.3657], ["Zn", 0.5217, 0.7584, 0.2923], ["O", 0.2302, 0.7478, 0.5649], ["O", 0.8396, 0.4187, 0.2893], ["O", 0.4917, 0.6399, 0.7652], ["Zn", 0.8581, 0.994, 0.7588], ["O", 0.0359, 0.7746, 0.6549], ["O", 0.5226, 0.2447, 0.4568], ["Zn", 0.5204, 0.8094, 0.7969], ["Zn", 0.2102, 0.8549, 0.6173], ["O", 0.7435, 0.5627, 0.6061], ["O", 0.9618, 0.6612, 0.7759], ["O", 0.6494, 0.4582, 0.8328], ["Zn", 0.7328, 0.9886, 0.2321], ["O", 0.8466, 0.0402, 0.4002], ["Zn", 0.3844, 0.1685, 0.5634], ["Zn", 0.1333, 0.7603, 0.5067], ["Zn", 0.8906, 0.1898, 0.4594], ["O", 0.8225, 0.1783, 0.6051], ["La", 0.3227, 0.7839, 0.3986], ["O", 0.8484, 0.7967, 0.8325], ["O", 0.7762, 0.8242, 0.487], ["O", 0.5502, 0.5164, 0.3958], ["O", 0.7662, 0.0661, 0.3004], ["Zn", 0.646, 0.3587, 0.2927], ["O", 0.0303, 0.6206, 0.4574], ["O", 0.7827, 0.1344, 0.8852], ["O", 0.285, 0.5638, 0.4304], ["Zn", 0.2195, 0.3587, 0.6635], ["O", 0.5787, 0.1609, 0.2631], ["Zn", 0.701, 0.6187, 0.3518], ["Zn", 0.1908, 0.1258, 0.7869], ["O", 0.0883, 0.7516, 0.8831], ["O", 0.0134, 0.1166, 0.8019], ["Zn", 0.0544, 0.3074, 0.7926], ["Zn", 0.3339, 0.4536, 0.7794], ["Zn", 0.2418, 0.6691, 0.2897], ["O", 0.3076, 0.8812, 0.4725], ["Zn", 0.0208, 0.8947, 0.2529], ["La", 0.3483, 0.9591, 0.7386], ["O", 0.582, 0.159, 0.6786], ["Zn", 0.6505, 0.8912, 0.4844], ["H", 0.105, 0.3449, 0.2609], ["H", 0.6221, 0.1624, 0.2324], ["H", 0.8731, 0.2058, 0.1889], ["H", 0.1281, 0.7192, 0.2199], ["H", 0.625, 0.4531, 0.8668], ["H", 0.0166, 0.7024, 0.9063], ["H", 0.8208, 0.2175, 0.9034], ["H", 0.3996, 0.1324, 0.9158]]}, "definitions": "The barrier for holes is the channel's valence edge less the insulator's, and that for electrons is the insulator's conduction edge less the channel's. By our own rule, the glass's valence edge passes over one filled level for every 20 anions, which in oxides usually puts it 0.2 to 0.7 eV under the highest, and with nitrogen can put it further. Its conduction edge passes over up to as many empty levels that are spread over fewer than ten atoms.", "run_times": ["r²SCAN and HSE06 on the channel in our DFT code, 2 runs (3 to 12 atoms): 10 to 58 s each on 16 vCPUs (AMD EPYC).", "melt, quench and vibrations of the glass with PET-MAD, 6 runs (126 atoms): 1,980 to 3,028 s each on 4 vCPUs (AMD EPYC).", "r²SCAN relaxation of the glass in our DFT code, 6 runs (126 atoms): 146 to 790 s each on 16 vCPUs (AMD EPYC).", "levels of the glass in our DFT code, once with HSE06 and twice with dielectric-dependent PBE0, 6 runs (126 atoms): 514 to 876 s each on 16 vCPUs (AMD EPYC).", "melt and quench of the film with PET-MAD, 16 runs (159 atoms): 1,170 to 3,720 s each on 4 vCPUs (AMD EPYC, Intel Xeon).", "relaxation of the sheet on the film with PET-MAD and D3, 16 runs (195 atoms): 300 to 738 s each on 4 vCPUs (AMD EPYC, Intel Xeon).", "r²SCAN+rVV10 relaxation of the stack in our DFT code, 16 runs (195 atoms): 84 to 333 s each on 16 vCPUs (AMD EPYC, Intel Xeon)."]}